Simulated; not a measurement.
{"formula": "BiOF", "space_group": "Pbcm", "property": "spin–orbit splittings at the band edges", "method": {"name": "r²SCAN with spin–orbit coupling", "program": "dft", "known_error": "In our tests on 11 semiconductors with no atom heavier than tellurium, r²SCAN's split-off energies were typically 5% under the measured ones (in Carrier and Wei, arXiv:cond-mat/0403409), while its gaps are usually too narrow, and its spin splittings have had only one test against measurement (Sakano et al., arXiv:1205.3005)."}, "notes": ["The bands, and so the gap, were made self-consistent with spin–orbit coupling, with no atom moved.", "The crystal has an inversion, which with time reversal keeps every level twofold, so no band's spins are split.", "Coordinates of k are in the reciprocal axes of the conventional cell.", "The remaining notes are on the crystal's structure and ground state.", "With spin–orbit coupling a gap in r²SCAN is usually too narrow, so it needn't be nearer the real one than the gap without."], "structure": {"cell": {"a": 6.221, "b": 5.353, "c": 5.312}, "sites": [["Bi", "4d", 0.2064, 0.0156, 0.25], ["O", "4c", 0.9963, 0.25, 0], ["F", "4d", 0.3505, 0.4519, 0.25]], "relaxed_in": "r²SCAN", "starting_structure": "a calculated one from the Alexandria database"}, "values": {"r²SCAN_gap_without_the_coupling_eV": 3.67, "r²SCAN_gap_with_the_coupling_eV": 3.21, "valence_top_at": "zone-boundary point k = (0.5, 0, 0)", "conduction_bottom_at": "zone-boundary point k = (0.5, 0, 0)", "valence_spin_splitting_meV": 0, "valence_spin_splitting_coefficient_α_eV_Å": 0, "conduction_spin_splitting_meV": 0, "conduction_spin_splitting_coefficient_α_eV_Å": 0}, "measured": ["Measured on BiOF (P4/nmm): band gap 3.93 eV (powder, diffuse reflectance).", "Measured on BiOF (P4/nmm): band gap 3.6 eV (approximate value).", "Measured on BiOF (P4/nmm): band gap 3.4 eV."], "ground_state": {"method": "r²SCAN", "program": "dft", "energy_above_hull_meV_per_atom": 0, "magnetic_order": "none"}, "notes_on_the_results": {"notes": ["Without the coupling, neither edge is a threefold level that lies clear of the other bands, so no split-off energy is given.", "The remaining notes are on the crystal's structure and ground state.", "The crystal's relaxation began in space group P2_1/c with 12 atoms in the primitive cell, and ended within 0.03 Å of the higher symmetry of space group Pbcm.", "Without spin–orbit coupling, a wide gap in r²SCAN of an oxide of Bi is typically within about 10% of the measured edge of absorption."]}, "run_times": {"this_property": ["r²SCAN+SOC single point with band energies (12 atoms, 54 k-points, with a search for the band edges over many further k-points): 7 s on 16 vCPUs (AMD EPYC)."]}}